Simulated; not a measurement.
{"formula": "BaSnSiS4", "space_group": "P2_1/m", "property": "Mössbauer parameters", "of": {"nucleus": "119Sn"}, "method": {"name": "r²SCAN+rVV10", "program": "dft", "known_error": "In our tests its isomer shifts missed 27 measured ones by 0.12 mm/s on average, and its splittings were typically a quarter off, and too large for tin(II)."}, "notes": ["The parameters are for atoms at rest. Velocities are for the γ ray of 23.87 keV. The splitting has the sign of eQVzz, for the excited level's tabulated quadrupole moment Q of −132 mb (Stone, IAEA, INDC(NDS)-0833, 2021).", "The isomer shift is against CaSnO₃ or SnO₂, from the density at the nucleus by a straight line that is fitted to the measured shifts of 27 sites. How well it ranks similar crystals hasn't been tested.", "Spin–orbit coupling is left out, which can move the gradients at and beside Sn. In our tests it moved some heavy elements' by next to nothing, and Bi's in Bi₂Se₃ by over half.", "Where the asymmetry is near 1, the signs and Vzz's axis say little.", "The remaining notes are on the crystal's structure and ground state.", "The gap in r²SCAN+rVV10 is typically 20 to 30% too narrow, by our tests."], "values": {"sites": {"Sn": {"isomer_shift_mm_per_s": 3.74, "quadrupole_splitting_mm_per_s": -1.07, "Vzz_1e21_V_per_m2": 11.6, "asymmetry": 0.82, "Vzz_axis": "along b"}}}, "structure": {"cell": {"a": 6.291, "b": 6.634, "c": 9.07, "beta": 112.49}, "sites": [["Ba", "2e", 0.1706, 0.25, 0.4129], ["Sn", "2e", 0.3008, 0.25, 1.0103], ["Si", "2e", 0.7104, 0.25, 0.7886], ["S", "2e", 0.9416, 0.25, 0.6711], ["S", "2e", 0.8967, 0.25, 0.0423], ["S", "4f", 0.5007, 0.0086, 0.2766]], "relaxed_in": "r²SCAN+rVV10", "starting_structure": "a calculated one from the Alexandria database"}, "ground_state": {"method": "r²SCAN+rVV10", "program": "dft", "energy_above_hull_meV_per_atom": 21, "magnetic_order": "none"}, "notes_on_the_results": {"notes": ["By Löwdin's projections, Sn's valence shell holds 1.88 s and 1.55 p electrons, of which the p orbital along the axis of Vzz holds 0.44 electrons, and the two across it 0.55 each on average. These counts move charge from anions to cations, so they compare only between sites with like neighbours, and to about 0.03 electron. In our tests an imbalance of under 0.2 electron followed the gradient poorly. In a few test crystals an s electron was worth about +3.6 mm/s of shift, and a p electron −0.4."]}, "run_times": {"this_property": ["r²SCAN+rVV10 single point with electric field gradients (14 atoms, 120 k-points): 11 s on 16 vCPUs (AMD EPYC).", "r²SCAN+rVV10 single point (14 atoms, 120 k-points): 9 s on 16 vCPUs (AMD EPYC).", "Together these used 5.3 vCPU-minutes."]}}